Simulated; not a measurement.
{"step": "AlH2(CH3)* → AlH2* + CH3*", "face": "IrAl(110)", "about": "Part of a network of reactions for the thermal atomic layer deposition of IrAl on itself. The slab was cut from the crystal at rev-vdW-DF2's lattice (a = 3.006 Å), and is 6.5 Å thick, with its lowest 50% of atoms held and Al and Ir outermost. In rev-vdW-DF2 it had the lowest surface energy, by only 1 to 3%, of 8 endings of 5 low-index faces that aren't polar, each in its smallest cell, at chemical potentials midway between those of the film's equilibria with its two neighbouring solids. In rev-vdW-DF2's tests of this slab with Cl, CO and an adatom, a finer k-mesh than the energies' moved an energy of adsorption by up to 0.04 eV (2.2%), a wider cell (where the site was the same) by 0.02 eV (1.0%), and more held layers by 0.08 eV (4.1%), where the percentages are of those energies' mean size.", "method": "Plane-wave PAW DFT in our DFT code. rev-vdW-DF2 made the structures and vibrations, from starts that learned potentials proposed, and r²SCAN+rVV10, optB88-vdW and RPBE are single points on those structures. optB88-vdW is close kin to rev-vdW-DF2, so their agreement shows little, and RPBE has no dispersion, so it binds large fragments too weakly. A star marks what is adsorbed. Each fragment is alone in its cell on a clean face, where a film that grows is crowded and rough. Energies are electronic, with no zero-point energy unless they say so. The slab is Al32Ir32, with its lowest 32 atoms held, in a cell of 1.02 nm² by 25 Å, with a dipole correction. Its k-mesh is 2×2 shifted for structures and 3×3 for energies, which are extrapolated from a Gaussian smearing of 0.2 eV. Each energy had a search for lower electronic states. rev-vdW-DF2's also tested for a magnet, and the other methods have spin only where it found one. Wavenumbers are with the slab held still, so by the reduced mass the stretch of a bond to one of its atoms is too low, by up to about half where that atom is much the lighter. Reactants and products are each at their lowest found, and apart, from runs that aren't among those timed here. Free molecules and solids were relaxed in rev-vdW-DF2 too, in cells and meshes of their own, and each method has one cutoff for them and the slab. Atoms count as bonded within 1.22 times the sum of their covalent radii plus 0.1 Å, and hollows of different stacking aren't told apart.", "search": "The learned potential PET-MAD began 18 scans and 40 guesses with the bonds half made, and refined the lowest, which it also tried at 24 other places. Another learned potential climbed from 32 copies of the lowest tops. A second search began from a low pose of AlH2(CH3)* that DFT had relaxed, and DFT also tried pulling that apart. DFT tried 2 of the lowest paths, and a lower one may exist. Moves between sites and conformers are taken to be faster than the step. One calculator jumped between all these structures, which is the likely cause of any warning on its trajectory's energy.", "known_errors": ["Against 15 barriers of small molecules on Ru, Rh, Ir and NiAl, derived from measurements (three are those of functionals that match molecular beams, one of them RPBE), the mean absolute error was 0.41 eV (46% of the mean size) in rev-vdW-DF2, 0.50 (55%) in r²SCAN+rVV10, 0.35 (39%) in optB88-vdW and 0.16 (18%) in RPBE. On average rev-vdW-DF2 put the 7 from the gas 0.56 eV (77%) too low, the 5 splittings on the surface 0.29 eV (31%) too low and the 3 recombinations 0.28 eV (22%) too high. In rev-vdW-DF2, 29 differences between them of over 0.2 eV (0.87 on average) were 58% off, and 86% had the right sign. So rev-vdW-DF2 missed our pass mark (0.2 eV and 25%, with differences under 50% off and 85% right in sign). RPBE met it. Trends between faces are barely tested. No measured case had a halogen, a precursor or a large ligand, or was on Mo or a silicide.", "In all 26 whole reactions that were checked against tabulated enthalpies (of metal halides, carbonyls and RuO₄), all four methods put the way from the gaseous precursor to the film too far uphill, by a mean 1.6 to 1.9 eV a molecule (47% to 57% of the mean size). Their spread doesn't show this error, and how it's shared among the steps is unknown.", "A random 162 steps were searched again on PET-MAD alone, about three times as hard and from another seed. In rev-vdW-DF2 its top was over 0.1 eV lower (about 14% of a typical barrier) in 24, and that much higher in 11. Only 10 of the lower ones were converged saddles that lead to the products, and those were at most 0.5 eV lower.", "As a test of the program alone, VASP made r²SCAN+rVV10 single points on the same structures for 1099 steps of smaller fragments without spin. Its barriers differed from our DFT code's by a mean 0.004 eV (0.6% of their mean size), and by at most 0.03."], "outcome": "The top is a saddle that was converged on DFT's forces, with a negative curvature along its mode. DFT relaxations from its two sides gave the structures before and after it. Those could stop at 0.05 eV/Å, so either may be a shelf and no true minimum.", "top_above_the_reactants_eV": {"rev-vdW-DF2": 1.4, "r²SCAN+rVV10": 1.53, "optB88-vdW": 1.34, "RPBE": 1.66, "range": "0.32 eV, 22% of their mean size (0.19 eV without RPBE)"}, "top_above_the_free_molecule_eV": {"rev-vdW-DF2": -2.42, "r²SCAN+rVV10": -2.88, "optB88-vdW": -2.26, "RPBE": -1.63, "range": "1.25 eV, 54% of their mean size (0.62 eV without RPBE)", "signs": "agree"}, "reaction_energy_eV": {"rev-vdW-DF2": 0.71, "r²SCAN+rVV10": 0.86, "optB88-vdW": 0.67, "RPBE": 0.87, "range": "0.20 eV, 26% of their mean size (0.19 eV without RPBE)", "signs": "agree"}, "rates": {"about": "By transition-state theory, at kT/h over the highest in free energy of the top and the two sides, with no tunnelling, diffusion or count of equivalent paths. Where two fragments meet, a constant is per site, and is to be multiplied by both coverages. The adsorbate's atoms vibrate harmonically on a rigid slab, with imaginary modes and those under 50 cm⁻¹ raised to that, which understates the entropy of what is loosely bound.", "°C": [200, 300, 400], "forward": {"rev-vdW-DF2_zero_point_change_to_the_top_eV": -0.04, "rev-vdW-DF2_prefactor_over_the_top_at_300_°C_per_s": "4.2e+11", "log10_rate_constant_per_s": {"rev-vdW-DF2": [-2.8, -0.3, 1.5], "r²SCAN+rVV10": [-4.2, -1.4, 0.5], "optB88-vdW": [-2.2, 0.2, 1.9], "RPBE": [-5.6, -2.6, -0.5], "range": [3.4, 2.8, 2.4], "range_without_RPBE": [2.0, 1.6, 1.4]}}, "backward": {"rev-vdW-DF2_zero_point_change_to_the_top_eV": -0.04, "rev-vdW-DF2_prefactor_over_the_top_at_300_°C_per_s": "4.5e+11", "log10_rate_constant_per_s": {"rev-vdW-DF2": [4.8, 6.0, 6.8], "r²SCAN+rVV10": [5.0, 6.1, 7.0], "optB88-vdW": [5.0, 6.2, 7.0], "RPBE": [3.7, 5.1, 6.1], "range": [1.3, 1.1, 0.9], "range_without_RPBE": [0.2, 0.2, 0.2]}}, "from_the_gas": {"about": "Of an ideal gas that is trapped at every collision, and then either leaves or takes this step, on 15 sites a nm².", "collisions_per_site_and_s_at_10_Pa": [12000.0, 11000.0, 10000.0], "log10_chance_per_collision": {"rev-vdW-DF2": [0.0, 0.0, 0.0], "r²SCAN+rVV10": [0.0, 0.0, 0.0], "optB88-vdW": [0.0, 0.0, 0.0], "RPBE": [0.0, 0.0, 0.0], "range": [0.0, 0.0, 0.0], "range_without_RPBE": [0.0, 0.0, 0.0]}}}, "in_rev-vdW-DF2": {"apart": {"AlH2(CH3)*": "Al to 2 Al and 2 Ir; H to 1 Ir (×2)", "AlH2*": "Al to 2 Al and 2 Ir; H to 1 Ir", "CH3*": "C to 1 Ir"}, "along_the_path": {"before": {"eV_against_the_top_on_the_structures_mesh": -0.79, "parting_Al1–C2_Å": 1.95, "bonded": "Al to 2 Al and 2 Ir; H to 1 Al; H to 1 Ir"}, "top": {"eV_against_the_top_on_the_structures_mesh": 0.0, "parting_Al1–C2_Å": 2.63, "bonded": "Al to 2 Al and 2 Ir; C to 1 Al; H to 1 Ir"}, "after": {"eV_against_the_top_on_the_structures_mesh": -0.69, "parting_Al1–C2_Å": 4.21, "bonded": "Al to 2 Al and 2 Ir; C to 1 Ir; H to 1 Ir"}}, "at_the_top": {"bonds_to_the_slab_Å": {"Al1–Ir(s)": [2.43, 2.56], "Al1–Al(s)": [2.69, 3.06], "C2–Al(s)": [2.11], "H7–Ir(s)": [1.64]}, "own_bonds_Å": {"C2–H3": 1.1, "C2–H4": 1.11, "C2–H5": 1.13, "Al1–H6": 1.58}, "bader_charge_e": 0.41, "bader_charges_e": {"Al1": 2.02, "C2": -0.72, "H3": 0.03, "H4": -0.0, "H5": 0.01, "H6": -0.68, "H7": -0.24}, "work_function_eV": {"clean": 5.22, "with_it": 4.93}, "d_band_centre_of_the_bonded_atoms_when_clean_eV": -1.69, "largest_move_of_a_slab_atom_Å": 0.17, "wavenumbers_cm-1": "183i 107 168 192 239 305 335 371 477 491 535 614 688 1193 1338 1346 1894 1942 2651 2882 2991", "structure_Å": "Al1 0.00 0.00 1.83; C2 1.81 -1.90 2.02; H3 2.65 -1.38 2.52; H4 0.96 -1.99 2.72; H5 2.15 -2.97 1.95; H6 -0.19 0.08 3.40; H7 -1.13 -1.68 1.48; Al(s) -2.03 1.30 -0.06; Al(s) 1.60 -1.20 0.04; Ir(s) 0.61 1.25 -0.16; Ir(s) -1.19 -1.20 -0.09"}}, "notes": ["No barrier was sought between the gas and its adsorbed state."], "notes_on_the_results": {"doubts": ["AlH2* is 0.77 eV higher in rev-vdW-DF2 in the lowest pose found with no bond past the usual limit."]}, "run_times": ["a search for a fragment's poses with the learned potential PET-MAD (71 atoms): 173 s on 16 vCPUs (AMD EPYC).", "a search for a step's saddles with the learned potential PET-MAD, 2 runs (71 atoms): 805 to 1,005 s each on 16 vCPUs (AMD EPYC, Intel Xeon).", "rev-vdW-DF2 search for a saddle and its ends in our DFT code, with the learned potential PET-MAD choosing the steps, 4 runs (71 atoms): 499 to 2,071 s each on 16 vCPUs (Intel Xeon).", "rev-vdW-DF2 relaxation of a slab in our DFT code (64 atoms): 18 s on 16 vCPUs (AMD EPYC).", "rev-vdW-DF2 single point on a slab in our DFT code, with a search for lower electronic states, 3 runs (64 to 71 atoms): 13 to 521 s each on 16 vCPUs (AMD EPYC, Intel Xeon).", "r²SCAN+rVV10 single point on a slab in our DFT code, with a search for lower electronic states, 2 runs (64 to 71 atoms): 79 to 94 s each on 16 vCPUs (AMD EPYC).", "optB88-vdW single point on a slab in our DFT code, with a search for lower electronic states, 2 runs (64 to 71 atoms): 30 to 59 s each on 16 vCPUs (AMD EPYC, Intel Xeon).", "RPBE single point on a slab in our DFT code, with a search for lower electronic states, 2 runs (64 to 71 atoms): 19 to 41 s each on 16 vCPUs (AMD EPYC, Intel Xeon).", "searches for saddles and their ends with a learned potential, and not DFT (71 atoms): 21 s on one shared H100.", "rev-vdW-DF2 force constants of an adsorbate by finite differences in our DFT code, 2 runs (71 atoms): 176 to 377 s each on 16 vCPUs (AMD EPYC, Intel Xeon)."]}